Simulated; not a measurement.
{"formula": "Sr2YCu2GaO7", "space_group": "Ima2", "property": "dielectric response", "method": {"name": "r²SCAN finite displacements for the vibrations and the Born charges, by forces and Berry phases, and HSE06 perturbation theory for the electronic permittivity, at 0 K, in its magnetic order", "program": "dft", "known_error": "In our tests of this method on magnetic insulators in which HSE06 gave a value, most of them with a U, the electronic permittivity was typically 5% from the measured one (12 crystals, whose mean errors reached 10%), and the static one typically 7% (15, many measured at room temperature, whose mean errors reached 21%)."}, "notes": ["Perturbation theory here doesn't take r²SCAN with spin, so the electronic permittivity is HSE06's, on the same structure.", "The indices and the reflectance, at normal incidence, hold well below the gap and above the vibrations, and the polarisability is by Clausius and Mossotti's relation. A single permittivity is a mean over directions, and the single index and the reflectance follow from the mean electronic permittivity. The principal indices are listed lowest first, and the birefringence is their spread.", "Tensors have x along a and y in the plane of a and b, and a Born tensor is that of the atom at its site's listed position, with a row for each direction of the field. An element's sites are numbered in the structure's order.", "The listed frequencies are harmonic, at Γ and transverse, with each degenerate set given once. Stability away from Γ wasn't calculated.", "The static permittivity is for a cell that keeps its shape, so it leaves out any part from a piezoelectric strain.", "The remaining notes are on the crystal's structure and ground state.", "r²SCAN can choose the wrong magnetic order, or give one to a crystal that really has none."], "caution": "Some of these results are doubtful; see the notes after them.", "structure": {"cell": {"a": 22.901, "b": 5.462, "c": 5.369}, "sites": [["Sr", "8c", 0.1508, 0.0151, 0], ["Y", "4a", 0, 0, 0.0025], ["Cu", "8c", 0.0713, 0.5007, 0.0029], ["Ga", "4b", 0.25, 0.5699, 0.96], ["O", "4b", 0.25, 0.617, 0.6096], ["O", "8c", 0.062, 0.2466, 0.2497], ["O", "8c", 0.0644, 0.7474, 0.2556], ["O", "8c", 0.176, 0.0416, 0.5241]], "relaxed_in": "r²SCAN", "starting_structure": "a calculated one from the Materials Project"}, "values": {"static_permittivity": 13.7, "electronic_permittivity": 4.12, "ionic_permittivity": 9.62, "refractive_index": 2.03, "principal_refractive_indices": [1.936, 2.072, 2.08], "birefringence": 0.144, "reflectance_below_the_gap": 0.116, "electronic_polarisability_Å3_per_formula_unit": 20.4, "static_permittivity_tensor": [[11.8, 0, 0], [0, 13.3, 0], [0, 0, 16.1]], "electronic_permittivity_tensor": [[3.75, 0, 0], [0, 4.33, 0], [0, 0, 4.29]], "born_charges_e": [{"site": "Sr", "mean": 2.54, "tensor": [[2.71, -0.05, 0.06], [-0.1, 2.49, -0.01], [0.1, -0.04, 2.42]]}, {"site": "Y", "mean": 3.7, "tensor": [[3.37, 0.05, 0], [0.04, 3.89, 0], [0, 0, 3.84]]}, {"site": "Cu", "mean": 1.93, "tensor": [[1.08, -0.04, 0.03], [0.08, 2.44, 0.02], [0.01, -0.02, 2.27]]}, {"site": "Ga", "mean": 2.68, "tensor": [[3.15, 0, 0], [0, 2.27, -0.04], [0, 0.24, 2.62]]}, {"site": "O1", "mean": -2.17, "tensor": [[-2.23, 0, 0], [0, -1.92, 0.39], [0, 0.42, -2.35]]}, {"site": "O2", "mean": -2.24, "tensor": [[-1.63, -0.02, -0.01], [-0.02, -2.63, 0.5], [-0.02, 0.47, -2.44]]}, {"site": "O3", "mean": -2.14, "tensor": [[-1.55, 0, 0.01], [-0.01, -2.44, -0.42], [0.02, -0.51, -2.42]]}, {"site": "O4", "mean": -2.2, "tensor": [[-2.75, 0.34, 0.15], [0.41, -1.98, -0.06], [0.15, -0.01, -1.89]]}], "infrared_active_frequencies_cm-1": [78, 80, 81, 83, 111, 115, 118, 127, 128, 134, 143, 147, 148, 158, 167, 168, 169, 181, 181, 181, 191, 192, 204, 206, 223, 228, 233, 239, 255, 259, 302, 307, 310, 313, 327, 329, 332, 337, 340, 351, 367, 389, 431, 436, 451, 454, 460, 472, 544, 589, 604, 609, 610, 625, 645, 657, 676], "permittivity_that_each_adds": [0.04, 0.02, 0.0, 0.31, 0.8, 0.02, 0.04, 0.21, 0.04, 0.02, 0.0, 0.01, 0.12, 0.09, 0.0, 0.7, 0.04, 0.93, 0.21, 0.85, 0.0, 0.19, 0.0, 0.02, 0.64, 0.01, 0.0, 0.6, 0.52, 0.0, 0.01, 0.0, 0.07, 0.0, 0.03, 0.16, 0.01, 0.57, 0.65, 0.61, 0.01, 0.13, 0.06, 0.0, 0.03, 0.0, 0.0, 0.01, 0.11, 0.06, 0.0, 0.26, 0.12, 0.11, 0.0, 0.15, 0.0], "other_optical_frequencies_cm-1": [83, 124, 128, 141, 146, 160, 170, 191, 245, 263, 309, 330, 378, 408, 514, 599, 615, 643], "highest_polar_longitudinal_frequency_cm-1": 713}, "ground_state": {"method": "r²SCAN", "program": "dft", "energy_above_hull_meV_per_atom": 0, "magnetic_order": "antiferromagnetic"}, "notes_on_the_results": {"notes": ["Of the 9.62 that the ions add to the mean permittivity, 0.93 comes from the vibration at 181 cm⁻¹ (kinetic energy 48% Y, 34% Cu and 13% O), 0.85 from that at 181 cm⁻¹ (61% O, 15% Sr and 11% Ga) and 0.80 from that at 111 cm⁻¹ (57% Sr, 21% Ga and 15% O). The lowest vibration that adds 0.1 or more is at 83 cm⁻¹ (56% O, 19% Y and 16% Ga), and adds 0.31. The polar vibrations' mean frequency, weighted by what each adds and taken over inverse squares, is 183 cm⁻¹.", "The lowest optical vibration's kinetic energy is 81% Sr and 13% Cu, and the highest one's 99% O.", "Where the gap without exact exchange is narrow or closed, as it is here, HSE06's electronic permittivity can be far off.", "Whether it has a gap depends on its magnetic state, since it is a metal in at least one other that was tried.", "For comparison, the crystal was relaxed again and calculated wholly in PBEsol, with a U of 7 eV on Cu. Its volume there is 0.7% smaller. Its gap on the k-mesh is then 0.90 eV. That gives a mean electronic permittivity of 5.64 and a static one of 16.2, with the lowest vibration at 74 cm⁻¹. That relaxation, and any run in PBEsol with phonons or Berry phases, count in this record's times, but not in its values.", "The remaining notes are on the crystal's structure and ground state.", "Without a U, the gap in r²SCAN of a compound with moments on an open d shell can be several times too narrow."]}, "run_times": {"this_property": ["r²SCAN finite-difference Γ-point phonons with their ground state (26 atoms, 64 k-points, spin-polarised): 84 min on 16 vCPUs (AMD EPYC).", "r²SCAN single point with Berry-phase polarisation, 42 runs (26 atoms, 7×7×7 k-mesh, spin-polarised): 5.7 to 15 min each on 16 vCPUs (AMD EPYC), summing to 8.2 h.", "HSE06 single point (26 atoms, 25 k-points, spin-polarised): 99 s on 16 vCPUs (AMD EPYC).", "HSE06 DFPT permittivity and Born charges with their ground state (26 atoms, 25 k-points, spin-polarised): 28 min on 32 vCPUs (AMD EPYC).", "PBEsol+U single point, 2 runs (26 atoms, 25 k-points, spin-polarised): 37 to 47 s each on 4 vCPUs (AMD EPYC).", "PBEsol+U single point (26 atoms, 147 k-points, spin-polarised): 43 s on 16 vCPUs (AMD EPYC).", "PBEsol+U search for the lowest filling of the orbitals (26 atoms, 9 k-points, spin-polarised, light settings): 28 s on 4 vCPUs (AMD EPYC).", "PBEsol+U relaxation (26 atoms, 25 k-points, spin-polarised, 8 steps): 57 s on 16 vCPUs (AMD EPYC).", "PBEsol+U single point with band energies, 3 runs (26 atoms, 147 k-points, spin-polarised): from 69 s (bands at 15 k-points) to 2.2 min (bands at 155 k-points) on 16 vCPUs (AMD EPYC), summing to 4.8 min.", "PBEsol+U DFPT Γ-point phonons, permittivity and Born charges with their ground state (26 atoms, 64 k-points, further k-points of its own for the field's response, spin-polarised): 8.0 min on 16 vCPUs (AMD EPYC).", "Together these used 174 vCPU-hours."]}}